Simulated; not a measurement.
{"formula": "Hf2NiPd3", "space_group": "P4mm", "property": "relaxed structure and formation energy", "method": {"name": "r²SCAN", "program": "dft", "known_error": "On alloys and other crystals with few anions or none in our tests, it missed measured formation enthalpies by 0.05 eV per atom and volumes by 1.5% on average. Its competing phases and elements may have used any of our builds. Put on one zero, their energies agreed within 0.13 meV per atom in nine of ten, but about one magnetic run in fifty ended in another state."}, "notes": ["A learned potential took the relaxation's first steps, and DFT finished it. No distortion of lower symmetry was looked for, except any that an order of spins or orbitals brings, so the crystal may be unstable against one.", "The values with spin–orbit coupling rest on a further run, with no atom moved. All the others leave it out.", "The hull is built from a list of measured and predicted phases of these elements, in the same method. Most of those were relaxed by a learned potential and then loosely by DFT, which in a few left the potential's cell as it was.", "In our tests the cohesive energies of 22 transition metals missed by 0.4 eV per atom on average, and a compound carries its elements' errors in proportion.", "The states at the Fermi level are averaged over about 0.1 eV.", "A label such as Hf1 counts that element's sites, in the structure's order.", "The formation energy is relative to hcp Hf, ferromagnetic fcc Ni and fcc Pd (ferromagnetic in r²SCAN, unlike the real metal; the moments lower that metal by about 10 meV per Pd atom).", "Our list of phases has no other structure of this formula, so none was compared."], "values": {"formation_energy_eV_per_atom": -0.688, "energy_above_hull_meV_per_atom": 66, "cohesive_energy_eV_per_atom": 5.63, "band_gap_eV": 0.0, "states_at_fermi_level_per_eV_per_atom": 0.64, "unenhanced_sommerfeld_coefficient_mJ_per_K2_per_mol_of_atoms": 1.51, "density_g_per_cm3": 12.6, "volume_Å3_per_atom": 16.14, "magnetic_order": "none", "formation_energy_with_spin_orbit_eV_per_atom": -0.691, "band_gap_with_spin_orbit_eV": 0.0, "states_at_fermi_level_with_spin_orbit_per_eV_per_atom": 0.65, "dimensions_of_bonding": 3, "is_polar": true, "nearest_neighbours_Å": {"Hf–Ni": 2.71, "Ni–Pd": 2.72, "Hf–Pd": 2.73}, "neighbours": {"Hf1": "9 Pd (4 at 2.76, 4 at 2.77 and 1 at 3.02 Å), 1 Ni at 2.86 Å and 4 Hf at 3.35 Å", "Hf2": "4 Ni at 2.71 Å, 6 Pd (1 at 2.73, 4 at 2.76 and 1 at 3.03 Å) and 4 Hf at 3.35 Å", "Ni": "5 Hf (4 at 2.71 and 1 at 2.86 Å) and 5 Pd (1 at 2.72 and 4 at 2.77 Å)", "Pd1": "1 Ni at 2.72 Å, 5 Hf (4 at 2.76 and 1 at 3.02 Å) and 4 Pd at 2.86 Å", "Pd2": "5 Hf (1 at 2.73 and 4 at 2.77 Å), 4 Ni at 2.77 Å and 1 Pd at 2.85 Å", "Pd3": "5 Hf (4 at 2.76 and 1 at 3.03 Å) and 5 Pd (1 at 2.85 and 4 at 2.86 Å)"}, "shortest_distances_of_other_pairs_Å": {"Ni–Ni": 3.35}, "lowest_mixture_of_other_formulas": [{"formula": "HfPd3", "space_group": "P6_3/mmc", "share_of_atoms": 0.667, "formation_energy_eV_per_atom": -0.881, "structure_is_from": "the Materials Project"}, {"formula": "HfNi", "space_group": "Cmcm", "share_of_atoms": 0.333, "formation_energy_eV_per_atom": -0.5, "structure_is_from": "the Materials Project"}], "energy_above_that_mixture_meV_per_atom": 66}, "structure": {"cell": {"a": 3.354, "c": 8.61}, "sites": [["Hf", "1a", 0, 0, 0], ["Hf", "1b", 0.5, 0.5, 0.4839], ["Ni", "1a", 0, 0, 0.3327], ["Pd", "1a", 0, 0, 0.649], ["Pd", "1b", 0.5, 0.5, 0.167], ["Pd", "1b", 0.5, 0.5, 0.8354]], "relaxed_in": "r²SCAN", "before_relaxation": {"source": "a calculated one from the Open Quantum Materials Database", "space_group": "P4mm", "cell": {"a": 3.379, "c": 8.646}, "sites": [["Hf", "1a", 0, 0, 0], ["Hf", "1b", 0.5, 0.5, 0.485], ["Ni", "1a", 0, 0, 0.3324], ["Pd", "1a", 0, 0, 0.6485], ["Pd", "1b", 0.5, 0.5, 0.1671], ["Pd", "1b", 0.5, 0.5, 0.8362]]}}, "notes_on_the_results": {"notes": ["No lower state came from starting with parallel or opposed spins."]}, "run_times": {"relaxation_and_ground_state": ["The learned potential PET-OMat, first guess at the structure, which DFT may not use (6 atoms): 9 s on 4 vCPUs (AMD EPYC).", "r²SCAN single point, 12 runs: from 9 s (6 atoms, 324 k-points, spin-polarised, light settings) to 80 s (12 atoms, 200 k-points, spin-polarised, light settings) on 4 vCPUs, summing to 4.8 min.", "r²SCAN relaxation (6 atoms, 384 k-points, 4 steps): 19 s on 4 vCPUs (Intel Xeon).", "r²SCAN relaxation (6 atoms, 968 k-points, 4 steps): 12 s on 16 vCPUs (AMD EPYC).", "r²SCAN single point with band energies (6 atoms, 432 k-points, bands at 211 k-points): 18 s on 4 vCPUs (AMD EPYC).", "r²SCAN single point with density of states (6 atoms, 216 k-points, 1,728-point k-mesh for the density of states): 23 s on 4 vCPUs (Intel Xeon).", "r²SCAN+SOC single point with density of states (6 atoms, 216 k-points, 1,728-point k-mesh for the density of states): 22 s on 16 vCPUs (AMD EPYC).", "Together these used 33 vCPU-minutes."]}}